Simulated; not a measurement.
{"formula": "Sr3Ga4O9", "space_group": "P-1", "property": "point defect", "of": {"defect": "interstitial H"}, "method": {"name": "r²SCAN supercell at one k-point, searched from several starting structures in PBEsol, corrected for its size, and set against HSE06's band edges, with the energies of the states that are stable or nearly so from a larger supercell of 256 atoms", "program": "VASP 6.6.1, with our DFT code for the band edges and the permittivity, and pydefect 0.10.1 for the correction", "known_error": "Hydrogen's levels were 0.07 eV from measured ones on average in eight semiconductors, though in wide gaps it came out deep where a shallow state is also seen; formation energies were 0.5 eV off for Schottky and Frenkel pairs, nearly all in halides, and a like calculation of neutral oxygen vacancies was 0.8 eV off; those tests had no larger supercell."}, "notes": ["Charges from +1 to −1 were calculated, in a supercell of 96 atoms whose images lie 11.8 Å apart. There, at one mean-value k-point, away from Γ, VASP relaxed 38 defect structures with PBEsol, and then, with r²SCAN, the best at each charge that the defect held. A relaxation stops, often at its first step in the second functional, once it is predicted to gain under 4 meV more in the first or 8 meV in the second, and that gain is counted. One that runs out of steps may have up to 50 meV left. The size correction (after Kumagai and Oba) uses a static permittivity of 8.3 to 10.1 by axis.", "Only its likeliest places were calculated, so a lower one may have been missed. Only the nearest neighbours are listed, so longer bonds may be left out. HSE06 often makes so wide a gap too narrow, by a few tenths of an eV or, in the widest, by over 2 eV, so levels may lie further from one edge or both than is given, and one just inside the true gap may be missed. The edges' error also passes into the formation energies of charged states, and of those with a shallow or localised carrier.", "The remaining notes are on the crystal's structure and ground state.", "The gap in r²SCAN is typically 20 to 30% too narrow, by our tests."], "caution": "Some of these results are doubtful; see the notes after them.", "structure": {"cell": {"a": 6.752, "b": 8.037, "c": 9.721, "alpha": 85.1, "beta": 72.56, "gamma": 74.36}, "sites": [["Sr", "2i", 0.0587, 0.0521, 0.1889], ["Sr", "2i", 0.1855, 0.5684, 0.177], ["Sr", "2i", 0.3132, 0.2148, 0.4605], ["Ga", "2i", 0.2511, 0.7496, 0.4434], ["Ga", "2i", 0.3355, 0.5515, 0.7336], ["Ga", "2i", 0.3906, 0.1709, 0.8006], ["Ga", "2i", 0.4388, 0.8055, 0.919], ["O", "2i", 0.0195, 0.8168, 0.3761], ["O", "2i", 0.206, 0.3734, 0.7632], ["O", "2i", 0.2171, 0.7409, 0.6383], ["O", "2i", 0.2425, 0.0155, 0.8984], ["O", "2i", 0.292, 0.2423, 0.2027], ["O", "2i", 0.3016, 0.6359, 0.9123], ["O", "2i", 0.377, 0.5223, 0.371], ["O", "2i", 0.4104, 0.801, 0.1143], ["O", "2i", 0.4368, 0.8973, 0.3849]], "relaxed_in": "r²SCAN", "starting_structure": "a calculated one from the Materials Project"}, "values": {"host_band_gap_eV": 4.64, "stable_charges": [1, -1], "transition_levels": [{"charges": "+1/-1", "above_valence_band_eV": 3.65, "below_conduction_band_eV": 0.99}], "formation_energy_with_fermi_level_at_valence_band_top_eV": {"+1": -2.03, "-1": 5.27}, "formation_energy_with_fermi_level_in_mid_gap_eV": 0.29, "growth_for_these_energies": {"favours_the_defect": "most", "chemical_potentials_from_elements_at_0_K_eV": {"H": -0.71}, "in_equilibrium_with": ["H₂ gas at 1000 K and 1 bar"]}}, "ground_state": {"method": "r²SCAN", "program": "our DFT code", "energy_above_hull_meV_per_atom": 0, "magnetic_order": "none"}, "notes_on_the_results": {"notes": ["Aligned by the mean electrostatic potential, HSE06's valence-band top lies 0.77 eV below r²SCAN's, and its conduction-band bottom 0.33 eV above r²SCAN's, whose gap is 3.53 eV with the supercell's settings. Unless it is said below, a deep level stays put while those edges move, so its depth changes by that edge's shift.", "With r²SCAN, VASP also relaxed the states that are stable or nearly so in a larger supercell, of 256 atoms whose images lie 15.7 Å apart, and corrected them likewise. That changed their energies by 0.00 eV at +1 and +0.01 eV at −1. The results include those changes, while the structures and any other state's energy are the first cell's. Counting from the valence-band top, the first cell alone gave (+1/−1) at 3.64 eV.", "The level (+1/−1) takes more than one electron at once (negative U), and there the charge 0 lies 0.74 eV higher with its electron self-trapped (and its self-interaction taken out).", "At a charge of +1, it has 1 O at 1.02 Å. At a charge of −1, it has 1 Ga at 1.73 Å.", "These further numbers aren't settled. The distortion that traps the electron costs 2.15 eV, so that its light would peak at 2.23 eV.", "With the Fermi level at the valence-band top, the formation energy is 2.35 eV at a charge of 0. By these runs that charge is never stable.", "H₂ is taken as no richer than at 1000 K and 1 bar, and all else is at 0 K. Steam and hydrogen's other gaseous compounds are counted only as solids at 0 K, so in a crystal that hydrogen reduces easily the true formation energy is higher. With the Fermi level less than 2.03 eV above the valence-band top its energy is below zero, so it would form until it had pushed the Fermi level back."]}, "run_times": {"this_property": ["Our DFT code, r²SCAN single point (32 atoms, 24 k-points): 13 s on 4 vCPUs (Intel Xeon 6975P-C).", "Our DFT code, HSE06 single point with band energies (32 atoms, 12 k-points, bands at 7 k-points): 5.2 min on 16 vCPUs (AMD EPYC).", "Our DFT code, r²SCAN single point with band energies (32 atoms, 60 k-points, bands at 4 k-points): 36 s on 4 vCPUs (AMD EPYC 9R45).", "Our DFT code, r²SCAN DFPT Γ-point phonons, permittivity and Born charges with their ground state (32 atoms, 24 k-points, further k-points of its own for the field's response): 2.4 min on 16 vCPUs (AMD EPYC).", "pydefect, finite-size charge corrections, 42 runs: 2 to 4 s each on 4 vCPUs, summing to 2.0 min.", "Its runs, timed or not, include those on the perfect crystal, and any on an element, but not those behind its hull of competing phases."]}}